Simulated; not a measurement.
{"formula": "Na2LiInF6", "space_group": "P2_1/c", "property": "band gap", "method": {"name": "HSE06, without phonons or spin–orbit coupling, but for the values that name the coupling", "program": "dft"}, "notes": ["Coordinates of k are in the reciprocal axes of the conventional cell."], "structure": {"cell": {"a": 5.409, "b": 5.621, "c": 9.44, "beta": 123.28}, "sites": [["Na", "4e", 0.2204, 0.062, 0.7447], ["Li", "2a", 0, 0, 0], ["In", "2d", 0.5, 0, 0.5], ["F", "4e", 0.1341, 0.2026, 0.4416], ["F", "4e", 0.2352, 0.6994, 0.4344], ["F", "4e", 0.3703, 0.0479, 0.25]], "relaxed_in": "r²SCAN", "starting_structure": "a calculated one from the Alexandria database"}, "values": {"band_gap_eV": 7.68, "gap_type": "direct", "valence_top_at": "Γ", "conduction_bottom_at": "Γ", "least_direct_gap_eV": 7.68, "band_gap_with_spin_orbit_eV": 7.67}, "ground_state": {"method": "r²SCAN", "program": "dft", "energy_above_hull_meV_per_atom": 14, "band_gap_eV": 6.33, "magnetic_order": "none"}, "notes_on_the_results": {"notes": ["The valence bands are as high at the zone-boundary point k = (0.5, 0.5, −0.5), to within 0.01 eV.", "The gap with spin–orbit coupling is HSE06's, less the 0.01 eV that the coupling takes from the gap in r²SCAN on this structure."], "on_the_method": {"known_error": "In our tests on 19 halides to which it gave over 6 eV, HSE06 was 2 eV narrower than the measured gap on average."}}, "run_times": {"this_property": ["HSE06 single point with band energies (20 atoms, 24 k-points, bands at 4 k-points): 23 s on 16 vCPUs (Intel Xeon).", "r²SCAN+SOC single point with band energies (20 atoms, 36 k-points, with a search for the band edges over many further k-points): 15 s on 16 vCPUs (Intel Xeon).", "Together these used 10 vCPU-minutes.", "Of these, the runs added for a study of the band edges with spin–orbit coupling (methods run: r²SCAN+SOC) used 4.0 vCPU-minutes.", "A calculation may also rest on runs that weren't added for it."]}}